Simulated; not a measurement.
{"series": "Capture at the (0/-1) level of defects on a site of N in cubic BN", "what_changes": "the atom that is put in", "about": "These values are gathered from the members' own records, and the series may have further members that aren't given here. A pair of members is compared in the methods that have both. The methods disagree on it if two put it in opposite orders, each by more than any stated margin, and it's otherwise too close to tell if one is within that margin. Signs are counted likewise. A percentage is null where the mean size is within the margin. Agreement between methods doesn't show that they're right.", "quantities": [{"quantity": "the level above the valence band, in eV", "methods_and_checks": ["DFT, in supercells of 120 to 224 sites, with the screened hybrid HSE06, r²SCAN with 1/ε∞ of exact exchange (DD-r²SCAN), the middle-range hybrid HISS and plain r²SCAN. Each has its own band edges and its own curves, along the line between the two charges' minima. A small v is a vacancy. HSE06's levels passed their lab check, missing 55 measured ones, mostly in Si, Ge and GaN, by 0.13 eV on average (10% of the gap), while HISS's and r²SCAN's failed it. HSE06's differences within a host missed by 0.14 eV, nearly their own mean size, its only three in oxides were about 0.4 eV too shallow, and no gate oxide or silicon nitride was checked."], "members": [{"member": "v_N", "note": "Its own record has further notes.", "HSE06": 4.71, "DD-r²SCAN": 5.22, "HISS": 5.22, "r²SCAN": 4.18}, {"member": "B_N", "note": "Its own record has further notes.", "HSE06": 2.54, "DD-r²SCAN": 2.94, "HISS": 2.96, "r²SCAN": 2.02}, {"member": "C_N", "HSE06": 1.0, "DD-r²SCAN": 1.39, "HISS": 1.35, "r²SCAN": 0.59}, {"member": "O_N", "note": "0 is never the stable charge.", "HSE06": 5.4, "DD-r²SCAN": 5.86, "HISS": 5.88, "r²SCAN": 4.87}], "agreement": {"margin": 0.03, "all methods": {"on_each_member's_sign": {"agree": 4, "disagree": 0}, "on_each_pair's_order": {"agree": 6, "disagree": 0}}, "DD-r²SCAN against HSE06": {"on_each_member's_sign": {"agree": 4, "disagree": 0}, "on_each_pair's_order": {"agree": 6, "disagree": 0}, "mean_difference": 0.44, "mean_absolute_difference_as_percent_of_the_mean_size": 12.9, "mean_absolute_difference_in_changes_between_members_as_percent_of_their_mean_size": 2.7}, "HISS against HSE06": {"on_each_member's_sign": {"agree": 4, "disagree": 0}, "on_each_pair's_order": {"agree": 6, "disagree": 0}, "mean_difference": 0.44, "mean_absolute_difference_as_percent_of_the_mean_size": 12.9, "mean_absolute_difference_in_changes_between_members_as_percent_of_their_mean_size": 3.5}, "r²SCAN against HSE06": {"on_each_member's_sign": {"agree": 4, "disagree": 0}, "on_each_pair's_order": {"agree": 6, "disagree": 0}, "mean_difference": -0.498, "mean_absolute_difference_as_percent_of_the_mean_size": 14.6, "mean_absolute_difference_in_changes_between_members_as_percent_of_their_mean_size": 2.4}}}, {"quantity": "the mean of the two charges' relaxation energies, in eV", "methods_and_checks": ["DFT, in supercells of 120 to 224 sites, with the screened hybrid HSE06, r²SCAN with 1/ε∞ of exact exchange (DD-r²SCAN), the middle-range hybrid HISS and plain r²SCAN. Each has its own band edges and its own curves, along the line between the two charges' minima. A small v is a vacancy. These missed their lab check: 20 in HSE06, mostly in GaN, were too large by 0.17 eV on average (53% of their mean), as an offset and not a factor, though changes within a host were good to 28%."], "members": [{"member": "v_N", "note": "Its own record has further notes.", "HSE06": 1.53, "DD-r²SCAN": 1.64, "r²SCAN": 1.53}, {"member": "B_N", "note": "Its own record has further notes.", "HSE06": 0.76, "DD-r²SCAN": 0.81, "HISS": 0.85, "r²SCAN": 0.73}, {"member": "C_N", "note": "HSE06's, DD-r²SCAN's and r²SCAN's rest on an extended curve.", "HSE06": 0.77, "DD-r²SCAN": 0.9, "HISS": 0.99, "r²SCAN": 0.55}, {"member": "O_N", "note": "0 is never the stable charge. HSE06's and r²SCAN's rest on an extended curve.", "HSE06": 1.53, "DD-r²SCAN": 1.65, "HISS": 1.78, "r²SCAN": 1.43}]}, {"quantity": "the classical barrier to capturing an electron, in eV, where the level is in the gap and the curves give one under 2.5", "methods_and_checks": ["DFT, in supercells of 120 to 224 sites, with the screened hybrid HSE06, r²SCAN with 1/ε∞ of exact exchange (DD-r²SCAN), the middle-range hybrid HISS and plain r²SCAN. Each has its own band edges and its own curves, along the line between the two charges' minima. A small v is a vacancy. These missed their lab check: half of 16 in HSE06 were 0.12 to 2.3 eV where the measured activation energy is under 0.09, so a high one doesn't show that the real capture is slow."], "members": [{"member": "v_N", "note": "Its own record has further notes.", "HSE06": 0.02, "DD-r²SCAN": 0.0, "HISS": 0.0, "r²SCAN": 0.07}, {"member": "B_N", "note": "Its own record has further notes. HSE06's, DD-r²SCAN's, HISS's and r²SCAN's rest on an extended curve."}, {"member": "C_N", "note": "HSE06's is over 2.5."}, {"member": "O_N", "note": "0 is never the stable charge.", "HSE06": 0.33, "DD-r²SCAN": 0.15, "HISS": 0.31, "r²SCAN": 0.45}]}, {"quantity": "the classical barrier to capturing a hole, in eV, where the level is in the gap and the curves give one under 2.5", "methods_and_checks": ["DFT, in supercells of 120 to 224 sites, with the screened hybrid HSE06, r²SCAN with 1/ε∞ of exact exchange (DD-r²SCAN), the middle-range hybrid HISS and plain r²SCAN. Each has its own band edges and its own curves, along the line between the two charges' minima. A small v is a vacancy. These missed their lab check: half of 16 in HSE06 were 0.12 to 2.3 eV where the measured activation energy is under 0.09, so a high one doesn't show that the real capture is slow."], "members": [{"member": "v_N", "note": "Its own record has further notes. HISS's and r²SCAN's rest on an extended curve."}, {"member": "B_N", "note": "Its own record has further notes. HSE06's, DD-r²SCAN's, HISS's and r²SCAN's rest on an extended curve."}, {"member": "C_N", "note": "HSE06's, DD-r²SCAN's, HISS's and r²SCAN's rest on an extended curve.", "HSE06": 0.07, "r²SCAN": 0.01}, {"member": "O_N", "note": "0 is never the stable charge. HSE06's is over 2.5."}]}]}